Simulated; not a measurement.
{"formula": "MgSO4", "space_group": "Pnma", "property": "lattice thermal conductivity", "of": {"temperature_K": 600}, "method": {"name": "the phonons' Boltzmann equation with three-phonon, four-phonon and isotope scattering, and wave-like tunnelling between branches, on forces from r²SCAN", "program": "The DFT code, phono3py 4.13 and FourPhonon 1.3, with our own scripts for the force constants", "known_error": "In our tests near 300 K, some in PBEsol, crystals that were too anharmonic for this method or had imaginary modes came out at 0.3 to 4 times the measured value."}, "notes": ["An element's sites are numbered in the order in which the structure lists them.", "Wavevectors q are in the reciprocal axes of the conventional cell.", "The remaining notes are on the crystal's structure and ground state.", "The gap in r²SCAN is typically 20 to 30% too narrow, by our tests."], "caution": "Some of these results are doubtful; see the notes after them.", "values": {"conductivity_W_per_m_K": null}, "structure": {"cell": {"a": 8.611, "b": 6.66, "c": 4.756}, "sites": [["Mg", "4a", 0, 0, 0], ["S", "4c", 0.1788, 0.25, 0.476], ["O", "4c", 0.1244, 0.25, 0.7728], ["O", "4c", 0.3529, 0.25, 0.4613], ["O", "8d", 0.1249, 0.0674, 0.3367]], "relaxed_in": "r²SCAN", "starting_structure": "a measured one from the Crystallography Open Database"}, "ground_state": {"method": "r²SCAN", "program": "dft", "energy_above_hull_meV_per_atom": 5, "magnetic_order": "none"}, "notes_on_the_results": {"notes": ["The conductivity isn't settled, since at 600 K the calculated widths of its phonons are on average 10.9% of their frequencies, and we trust this perturbation theory only up to 8%. Without four-phonon scattering, whose calculated rates are unsure once they are so high, the mean width would be 6.7%. The fitted force constants give no imaginary phonon.", "The solution itself came to 1.58 W/(m K), as a mean over directions. That and the figures below may be far off, and count as no values. In our tests, crystals that were too anharmonic mostly came out at 0.4 to 0.9 times their measured conductivities, but CuI at 4 times. The force constants were fitted to the forces in 58 randomly displaced supercells, with Born charges found by perturbation theory with r²SCAN.", "By direction, the solution came to 2.04 W/(m K) along a, 1.31 along b and 1.40 along c.", "The heat capacity is 3.09 MJ/(m³ K). In displacements as large as classical thermal motion's, the cubic forces are 18% of the harmonic ones. The strongest bonds set that figure, which says little of a loosely held atom. Over all the modes, most of which carry little heat, the phonons' widths are on average 10.9% of their frequencies, and would be 6.7% without four-phonon scattering. Four-phonon collisions make 27% of the scattering of those that carry the heat.", "Half of the heat is carried by phonons below 80 cm⁻¹, and nine tenths below 609, in a spectrum that reaches 1287 and whose widest gap runs from 712 to 996. Half is carried by free paths of over 4.0 nm, in modes that hold 0.48% of the heat capacity. Half is carried by phonons that are faster than 3.7 km/s, and half by those that live longer than 1.1 ps. These medians follow whichever modes still carry the heat, so more scattering can raise them.", "By frequency, in steps of 200 cm⁻¹ from zero, the shares of the heat are 78, 9, 3, 1, 0 and 7%, with 2% above 1200. By branch, counted from the lowest at each wavevector, the first 6 carry 10, 20, 26, 2, 1 and 1%, and the other 66 together 39%.", "These are the 8 modes with the largest shares of the heat on this mesh of 225 wavevectors, each with its number of equivalent wavevectors, its frequency, speed and lifetime, and their joint share: branch 3 at q = (1/5, 0, 0), ×2, 62 cm⁻¹, 7.8 km/s, 8.9 ps, 13.3%; branch 3 at q = (1/5, 0, 1/9), ×4, 80 cm⁻¹, 6.5 km/s, 2.7 ps, 5.0%; branch 3 at q = (0, 0, 1/9), ×2, 52 cm⁻¹, 6.5 km/s, 3.8 ps, 3.9%; branch 2 at q = (1/5, 0, 1/9), ×4, 43 cm⁻¹, 3.9 km/s, 4.8 ps, 3.2%; branch 2 at q = (0, 0, 1/9), ×2, 34 cm⁻¹, 4.2 km/s, 7.0 ps, 3.1%; branch 7 at q = (2/5, 0, 0), ×2, 121 cm⁻¹, 7.2 km/s, 2.8 ps, 2.8%; branch 1 at q = (0, 1/5, 1/9), ×4, 48 cm⁻¹, 3.7 km/s, 3.8 ps, 2.7%; branch 2 at q = (1/5, 0, 0), ×2, 32 cm⁻¹, 3.8 km/s, 5.7 ps, 2.1%. The modes nearest Γ also stand for the longer waves that the mesh misses, so their shares, and those of the lowest frequencies, depend on the mesh. The four-phonon rates are sampled at random, so the lifetime and share of a mode that is scattered mostly that way can be far off.", "It would be 34% higher without four-phonon scattering, 1% higher with one isotope of each element, and the same by relaxation times. Tunnelling between modes gives 44% of it, or 0.70 W/(m K), which is left out of the shares of the heat above. Our own correction for the longest sound waves, which phono3py's mesh samples poorly, gives 9% of the conductivity. In grains of 100 nm, whose walls scatter every phonon, it is 1.47 W/(m K), or 93% as much. Of the heat in those grains, tunnelling aside, half is carried below 94 cm⁻¹ and nine tenths below 705, and the lowest three branches carry 51%. With the bulk crystal's tunnelling, the conductivity within such a grain is 1.80 W/(m K) along a, 1.28 along b and 1.32 along c. Tunnelling isn't calculated again for the mean values without four-phonon scattering, with one isotope of each element and in grains, but is held at 0.70 W/(m K).", "By the fitted force constants, the lowest optical mode at Γ is 86 cm⁻¹, moving the atoms mostly along c, with 61% of its kinetic energy on O (38% on O3 and 22% on O1), 21% on S and 18% on Mg; and the lowest mode of the waves that double the cell, at q = (1/2, 0, 0), is 67 cm⁻¹, moving the atoms mostly along c, with 57% of its kinetic energy on O (35% on O3 and 18% on O1), 24% on S and 18% on Mg.", "At 600 K its phonons are strongly damped. Heat then also shifts their frequencies, which is left out, and can change the value by a third or more.", "A separate calculation of its harmonic spectrum, by frozen waves, found no imaginary mode at its own wavevectors.", "The remaining notes are on the crystal's structure and ground state.", "The crystal lies 5 meV per atom above another structure of this formula, a measured one (COD 2300128) in space group Cmcm."]}, "run_times": {"this_property": ["Drawing of randomly displaced supercells: 3 s on 4 vCPUs (AMD EPYC).", "r²SCAN single point, 62 runs: from 8 s (120 atoms, 2 k-points) to 30 s (120 atoms, 6 k-points) on 16 vCPUs (AMD EPYC), summing to 15 min.", "r²SCAN DFPT permittivity and Born charges with their ground state (24 atoms, 36 k-points, further k-points of its own for the field's response): 38 s on 16 vCPUs (AMD EPYC).", "phono3py and FourPhonon, phonon Boltzmann transport with three-phonon scattering and randomly sampled four-phonon processes, after a fit of force constants to given forces (24 atoms, 225 three-phonon q-points): 4.2 min on 16 vCPUs (Intel Xeon).", "Together these used 5.2 vCPU-hours."]}}